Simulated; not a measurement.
{"formula": "Li4BiRhO6", "space_group": "C2", "property": "spin–orbit splittings at the band edges", "method": {"name": "r²SCAN with spin–orbit coupling", "program": "dft", "known_error": "In our tests on 11 semiconductors with no atom heavier than tellurium, r²SCAN's split-off energies were typically 5% under the measured ones (in Carrier and Wei, arXiv:cond-mat/0403409), while its gaps are usually too narrow, and its spin splittings have had only one test against measurement (Sakano et al., arXiv:1205.3005)."}, "notes": ["The bands, and so the gap, were made self-consistent with spin–orbit coupling, with no atom moved.", "Coordinates of k are in the reciprocal axes of the conventional cell.", "The remaining notes are on the crystal's structure and ground state.", "In our tests on compounds of Rh, Ir, Pd, Pt or Au with oxygen or a halogen, the gap in r²SCAN was typically 30 to 50% narrower than HSE06's, which may itself be too wide."], "caution": "Some of these results are doubtful; see the notes after them.", "structure": {"cell": {"a": 5.289, "b": 9.312, "c": 5.121, "beta": 108.4}, "sites": [["Li", "2a", 0, 0, 0], ["Li", "2a", 0, 0.2966, 0], ["Li", "2a", 0, 0.6169, 0], ["Li", "2b", 0, 0.4689, 0.5], ["Bi", "2b", 0, 0.8036, 0.5], ["Rh", "2b", 0, 0.1349, 0.5], ["O", "4c", 0.2283, 0.9755, 0.7393], ["O", "4c", 0.2329, 0.2898, 0.7342], ["O", "4c", 0.245, 0.1391, 0.2631]], "relaxed_in": "r²SCAN", "starting_structure": "a calculated one from the Open Quantum Materials Database"}, "values": {"r²SCAN_gap_without_the_coupling_eV": 1.21, "r²SCAN_gap_with_the_coupling_eV": 1.21, "valence_top_at": "near k = (0.03, 0.94, −0.51)", "conduction_bottom_at": "Γ", "valence_spin_splitting_meV": 14, "valence_spin_splitting_coefficient_α_eV_Å": 0.15, "conduction_spin_splitting_meV": 0, "conduction_spin_splitting_coefficient_α_eV_Å": 0.07}, "ground_state": {"method": "r²SCAN", "program": "dft", "energy_above_hull_meV_per_atom": 0, "magnetic_order": "none"}, "notes_on_the_results": {"notes": ["r²SCAN's gap with the coupling, 1.21 eV, is well under HSE06's with spin–orbit coupling, 2.25, which can make the spin splittings many times too large.", "Without the coupling, neither edge is a threefold level that lies clear of the other bands, so no split-off energy is given.", "Spins at the valence edge: the band's two branches lie 14 meV apart. The edge lies 0.055 Å⁻¹ from the zone-boundary point k = (0, 1, 0.5), where time reversal makes them meet, and 2.5 meV higher than the band there. Near that point they part by 2αk, with a linear coefficient α of 0.15 eV Å along [0 1 0], 0.10 roughly along [3 0 1], and next to nothing at right angles to both. The spins point towards the point or away from it, in a radial pattern. Their component along any one axis makes up at most 67% of their squared length, with each direction of k weighted by its splitting squared. Rashba's pattern makes up 9% of the spins' squared length, with the same weights.", "Spins at the conduction edge: the band's two branches lie within 1 meV of each other. Near Γ they part by 2αk, with a linear coefficient α of 0.07 eV Å roughly across [0 0 1] and next to nothing along it. The spins point towards the point or away from it, in a radial pattern. Their component along any one axis makes up at most 55% of their squared length, with each direction of k weighted by its splitting squared. Rashba's pattern makes up 2% of the spins' squared length, with the same weights."]}, "run_times": {"this_property": ["r²SCAN+SOC single point with band energies (12 atoms, 80 k-points, with a search for the band edges over many further k-points): 17 s on 16 vCPUs (Intel Xeon)."]}}